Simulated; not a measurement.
{"material": "amorphous Ti₆₃La₃₇ oxide", "nominal_atomic_percent": {"La": 13.14, "O": 64.48, "Ti": 22.38}, "how_its_cells_were_made": "The learned potential PET-MAD-S 1.6 cooled 6 melts of about 101 atoms (starting temperature 3200 to 3800 K) at 71 to 83 K/ps, with its pressure corrected to DFT's, to 45% of their starting temperature, and then to 300 K in a few ps. VASP, in r²SCAN+rVV10 without spin, then relaxed each glass's atoms and volume at 0 K. Springs kept the hot anions from pairing. So fast a quench leaves more disorder than a real glass has, and the composition may really crystallise or unmix.", "cell": "Number 6 of 6. One cell's values scatter about the glass's.", "atoms_in_the_cell": {"La": 14, "O": 67, "Ti": 23}, "structure": {"method": "A learned potential's quench, last relaxed in r²SCAN+rVV10 by our DFT code.", "cubic_cell_side_angstrom": 11.105, "positions_angstrom": {"La": [[3.7, 8.85, 8.24], [6.69, 4.09, 5.72], [8.46, 1.89, 3.25], [1.1, 1.08, 4.02], [9.68, 1.68, 7.62], [1.02, 7.92, 5.7], [4.91, 6.71, 3.33], [0.85, 4.68, 2.0], [5.36, 1.82, 9.03], [7.81, 9.72, 8.69], [3.81, 5.11, 11.09], [4.0, 3.02, 3.18], [0.5, 7.28, 9.99], [8.97, 6.48, 3.85]], "O": [[2.77, 9.87, 5.68], [8.23, 2.22, 5.72], [0.28, 6.98, 3.58], [6.06, 1.92, 4.17], [7.3, 6.49, 1.95], [8.38, 3.22, 1.07], [0.37, 3.39, 8.33], [8.64, 8.32, 10.77], [5.56, 10.9, 5.68], [10.65, 3.74, 0.1], [9.73, 8.37, 5.25], [10.65, 2.0, 2.13], [1.24, 9.16, 8.44], [1.56, 5.18, 10.32], [8.23, 7.25, 7.63], [5.5, 4.02, 1.53], [9.94, 10.65, 9.04], [3.2, 6.99, 6.81], [8.99, 2.41, 9.81], [5.83, 5.8, 7.36], [8.39, 10.55, 6.44], [1.26, 9.76, 3.14], [2.93, 4.01, 7.39], [5.94, 8.79, 7.34], [8.89, 0.34, 1.03], [0.87, 0.76, 7.74], [7.57, 10.75, 3.89], [4.89, 7.16, 0.98], [9.98, 5.56, 9.49], [7.5, 4.32, 3.45], [3.2, 5.18, 2.22], [6.27, 7.15, 9.78], [2.7, 1.76, 5.92], [4.63, 9.43, 10.43], [6.67, 0.09, 10.27], [9.37, 8.73, 2.61], [10.12, 0.26, 4.47], [10.6, 6.63, 1.12], [7.29, 0.91, 8.01], [6.83, 6.78, 4.97], [1.62, 3.38, 3.82], [3.47, 9.72, 1.69], [5.1, 9.25, 3.61], [5.39, 4.18, 9.56], [3.73, 0.41, 3.91], [9.7, 5.07, 6.05], [4.44, 4.78, 4.88], [2.03, 10.59, 10.55], [11.05, 6.94, 7.62], [8.03, 4.46, 8.37], [1.74, 8.07, 1.03], [10.88, 9.58, 0.74], [3.96, 0.13, 7.87], [10.24, 4.37, 3.63], [7.56, 5.29, 10.86], [1.44, 5.48, 5.53], [5.9, 0.59, 1.95], [0.39, 1.42, 10.51], [3.04, 7.35, 10.01], [6.86, 9.21, 1.07], [2.53, 2.28, 9.26], [4.29, 1.03, 11.06], [0.21, 2.59, 5.94], [1.97, 0.81, 1.69], [2.3, 3.13, 0.54], [5.64, 2.32, 6.75], [2.97, 7.76, 4.01]], "Ti": [[5.7, 0.03, 3.67], [9.6, 5.94, 7.68], [1.84, 2.47, 7.45], [6.65, 7.3, 6.71], [7.19, 4.53, 1.63], [8.98, 4.16, 10.27], [0.09, 7.98, 2.1], [0.17, 4.18, 5.09], [1.6, 10.15, 1.31], [2.52, 1.34, 11.05], [7.03, 7.49, 0.34], [8.95, 9.62, 1.06], [6.88, 1.0, 6.22], [3.29, 9.5, 3.7], [0.64, 10.73, 9.12], [10.0, 1.81, 0.46], [6.59, 5.4, 9.08], [3.15, 5.32, 6.2], [1.03, 3.48, 10.04], [9.02, 10.01, 4.84], [3.78, 0.27, 6.08], [3.62, 8.3, 0.36], [5.61, 10.68, 0.44]]}}, "density": {"method": "The volume that VASP's r²SCAN+rVV10 gave after the learned potential's quench.", "known_error": "It was 4% from the measured density (root mean square) in 45 oxide glasses and dense films.", "g_per_cm3": 4.99}, "thermal_conductivity": {"method": "Calculated by the harmonic theory of Allen and Feldman, in r²SCAN+rVV10 without spin, by our plane-wave PAW DFT code. That relaxed the cell's atoms again at its volume, to 0.003 eV/Å, and found its force constants by perturbation theory, at 500 eV and Γ. They were interpolated to 4×4×4 wavevectors, with the long-ranged forces of the Born charges. A mode's diffusivity sums its couplings to the others by the heat flux, and we gave that sum's delta function a Gaussian's standard deviation of 1 meV, which is four spacings of the lower half of the modes. The modes have Bose–Einstein statistics, and the structure is frozen at every temperature. Anharmonicity, the long free paths of sound waves, any electrons' heat and a film's interfaces are left out.", "known_error": "It usually reads low, and it failed its check on films. For about 55 bulk oxide glasses at room temperature, it gave a median 0.8 of the measured value, and 0.65 to 1.1 for eight in ten. About a quarter of those were measured as diffusivities, which we multiplied by our own heat capacities. For 19 oxide and nitride films the median was 0.8 too, but that range was 0.5 to 1.6, and it predicted the changes between one laboratory's films no better than assuming none. In–Zn and In–Ga–Zn oxides read 0.45 to 0.75, and no oxide of Hf or Zr could be checked. Other temperatures are nearly unchecked, and the cold values can be much lower still, as Si₃N₄'s was at 100 K.", "at_300_k_w_per_m_k": 0.83, "along_x_y_and_z_at_300_k_w_per_m_k": [0.846, 0.799, 0.846], "by_temperature_w_per_m_k": {"100 K": 0.404, "150 K": 0.568, "200 K": 0.686, "250 K": 0.77, "300 K": 0.83, "400 K": 0.906, "500 K": 0.949, "600 K": 0.975}}, "dielectric_response": {"method": "Perturbation theory in r²SCAN+rVV10 by our DFT code, on a shifted 2×2×2 mesh, with the ions' part from the harmonic modes at Γ. One soft mode can dominate that part in a cell.", "known_error": "These weren't themselves checked against measurements. In 356 oxide cells both constants were a median 2% above those of a method in VASP, whose static constant erred by about 25% against measured oxides. That one was 1.6 to 1.8 times too high for five of nine films with much La or Zr, and only 0.4 to 0.6 of the four highest measured constants, those of Nb₂O₅, SrTa₂O₆, LaLuO₃ and a bismuth borate.", "electronic_dielectric_constant": 4.73, "static_dielectric_constant": 27.4, "mean_born_charges_e": {"La": 4.41, "O": -2.51, "Ti": 4.63}}, "run_times": ["r²SCAN+rVV10 relaxation, perturbation theory with a field and Allen–Feldman sums in our DFT code (104 atoms): 663 s on 16 vCPUs (AMD EPYC)."]}